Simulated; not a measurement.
{"step": "CH3C(N)NCO* → CH3CN* + NCO*", "face": "Cu(111)", "about": "Part of a network of reactions for the thermal atomic layer deposition of Cu on itself. The slab was cut from the crystal at rev-vdW-DF2's lattice (a = 3.608 Å), and is 6.2 Å thick, with its lowest 50% of atoms held. In rev-vdW-DF2's tests of this slab with Cl, CO and an adatom, a finer k-mesh than the energies' moved an energy of adsorption by up to 0.02 eV (1.4%), a wider cell (where the site was the same) by 0.03 eV (2.2%), and more held layers by 0.04 eV (3.0%), where the percentages are of those energies' mean size.", "method": "Plane-wave PAW DFT in our DFT code. rev-vdW-DF2 made the structures and vibrations, from starts that learned potentials proposed, and r²SCAN+rVV10, optB88-vdW and RPBE are single points on those structures. optB88-vdW is close kin to rev-vdW-DF2, so their agreement shows little, and RPBE has no dispersion, so it binds large fragments too weakly. A star marks what is adsorbed. Each fragment is alone in its cell on a clean face, where a film that grows is crowded and rough. Energies are electronic, with no zero-point energy unless they say so. The slab is Cu64, with its lowest 32 atoms held, in a cell of 0.90 nm² by 25 Å, with a dipole correction. Its k-mesh is 2×2 shifted for structures and 4×4 shifted for energies, which are extrapolated from a Gaussian smearing of 0.2 eV. Each energy had a search for lower electronic states. rev-vdW-DF2's also tested for a magnet, and the other methods have spin only where it found one. Wavenumbers are with the slab held still, so by the reduced mass the stretch of a bond to one of its atoms is too low, by up to about half where that atom is much the lighter. Reactants and products are each at their lowest found, and apart, from runs that aren't among those timed here. Atoms count as bonded within 1.22 times the sum of their covalent radii plus 0.1 Å, and hollows of different stacking aren't told apart.", "search": "The learned potential PET-MAD began 18 scans and 40 guesses with the bonds half made, and refined the lowest, which it also tried at 24 other places. Another learned potential climbed from 32 copies of the lowest tops. DFT tried 3 of the lowest paths, and a lower one may exist. Moves between sites and conformers are taken to be faster than the step. One calculator jumped between all these structures, which is the likely cause of any warning on its trajectory's energy.", "known_errors": ["Against 15 barriers of small molecules on Ru, Rh, Ir and NiAl, derived from measurements (three are those of functionals that match molecular beams, one of them RPBE), the mean absolute error was 0.41 eV (46% of the mean size) in rev-vdW-DF2, 0.50 (55%) in r²SCAN+rVV10, 0.35 (39%) in optB88-vdW and 0.16 (18%) in RPBE. On average rev-vdW-DF2 put the 7 from the gas 0.56 eV (77%) too low, the 5 splittings on the surface 0.29 eV (31%) too low and the 3 recombinations 0.28 eV (22%) too high. In rev-vdW-DF2, 29 differences between them of over 0.2 eV (0.87 on average) were 58% off, and 86% had the right sign. So rev-vdW-DF2 missed our pass mark (0.2 eV and 25%, with differences under 50% off and 85% right in sign). RPBE met it. Trends between faces are barely tested. No measured case had a halogen, a precursor or a large ligand, or was on Mo or a silicide.", "A random 162 steps were searched again on PET-MAD alone, about three times as hard and from another seed. In rev-vdW-DF2 its top was over 0.1 eV lower (about 14% of a typical barrier) in 24, and that much higher in 11. Only 10 of the lower ones were converged saddles that lead to the products, and those were at most 0.5 eV lower.", "As a test of the program alone, VASP made r²SCAN+rVV10 single points on the same structures for 1099 steps of smaller fragments without spin. Its barriers differed from our DFT code's by a mean 0.004 eV (0.6% of their mean size), and by at most 0.03."], "outcome": "The top is a saddle that was converged on DFT's forces, with a negative curvature along its mode. DFT relaxations from its two sides gave the structures before and after it. Those could stop at 0.05 eV/Å, so either may be a shelf and no true minimum.", "top_above_the_reactants_eV": {"rev-vdW-DF2": 0.58, "r²SCAN+rVV10": 0.52, "optB88-vdW": 0.53, "RPBE": 0.62, "range": "0.10 eV, 18% of their mean size (0.06 eV without RPBE)"}, "reaction_energy_eV": {"rev-vdW-DF2": -0.1, "r²SCAN+rVV10": -0.22, "optB88-vdW": -0.15, "RPBE": -0.23, "range": "0.13 eV, 74% of their mean size (0.12 eV without RPBE)", "signs": "agree"}, "rates": {"about": "By transition-state theory, at kT/h over the highest in free energy of the top and the two sides, with no tunnelling, diffusion or count of equivalent paths. Where two fragments meet, a constant is per site, and is to be multiplied by both coverages. The adsorbate's atoms vibrate harmonically on a rigid slab, with imaginary modes and those under 50 cm⁻¹ raised to that, which understates the entropy of what is loosely bound.", "°C": [200, 300, 400], "forward": {"rev-vdW-DF2_zero_point_change_to_the_top_eV": -0.07, "rev-vdW-DF2_prefactor_over_the_top_at_300_°C_per_s": "1.1e+13", "log10_rate_constant_per_s": {"rev-vdW-DF2": [7.5, 8.6, 9.3], "r²SCAN+rVV10": [8.1, 9.0, 9.7], "optB88-vdW": [8.0, 8.9, 9.6], "RPBE": [7.1, 8.2, 9.0], "range": [1.0, 0.8, 0.7], "range_without_RPBE": [0.6, 0.4, 0.4]}}, "backward": {"rev-vdW-DF2_zero_point_change_to_the_top_eV": -0.01, "rev-vdW-DF2_prefactor_over_the_top_at_300_°C_per_s": "4.1e+11", "log10_rate_constant_per_s": {"rev-vdW-DF2": [4.5, 5.7, 6.6], "r²SCAN+rVV10": [3.8, 5.1, 6.1], "optB88-vdW": [4.4, 5.7, 6.5], "RPBE": [2.6, 4.2, 5.3], "range": [1.9, 1.5, 1.3], "range_without_RPBE": [0.7, 0.6, 0.5]}}}, "in_rev-vdW-DF2": {"apart": {"CH3C(N)NCO*": "N to 3 Cu", "CH3CN*": "N to 1 Cu", "NCO*": "N to 3 Cu"}, "along_the_path": {"before": {"eV_against_the_top_on_the_structures_mesh": -0.47, "parting_C5–N7_Å": 1.4, "bonded": "N to 3 Cu"}, "top": {"eV_against_the_top_on_the_structures_mesh": 0.0, "parting_C5–N7_Å": 1.93, "bonded": "N to 3 Cu; N to 1 Cu"}, "after": {"eV_against_the_top_on_the_structures_mesh": -0.87, "parting_C5–N7_Å": 4.03, "bonded": "N to 1 Cu; N to 3 Cu"}}, "at_the_top": {"bonds_to_the_slab_Å": {"N6–Cu(s)": [2.04, 2.07, 2.22], "N7–Cu(s)": [2.01]}, "own_bonds_Å": {"C1–H2": 1.1, "C1–H3": 1.1, "C1–H4": 1.1, "C1–C5": 1.47, "C5–N6": 1.21, "N7–C8": 1.23, "C8–O9": 1.18}, "bader_charge_e": -0.66, "bader_charges_e": {"C1": 0.07, "H2": 0.06, "H3": 0.07, "H4": 0.06, "C5": 0.93, "N6": -1.33, "N7": -1.2, "C8": 1.78, "O9": -1.1}, "work_function_eV": {"clean": 5.02, "with_it": 4.36}, "d_band_centre_of_the_bonded_atoms_when_clean_eV": -2.44, "largest_move_of_a_slab_atom_Å": 0.12, "wavenumbers_cm-1": "256i 17 23 65 102 113 132 163 172 214 346 397 459 577 636 930 1001 1012 1276 1346 1409 1415 1885 2157 2952 3017 3037", "structure_Å": "C1 0.00 0.00 3.80; H2 0.12 -1.06 4.07; H3 0.97 0.51 3.85; H4 -0.67 0.49 4.52; C5 -0.54 0.09 2.44; N6 -0.84 -0.57 1.47; N7 -0.72 1.98 2.09; C8 -0.82 2.78 3.01; O9 -0.91 3.52 3.93; Cu(s) -0.76 -2.09 0.11; Cu(s) -2.09 0.15 -0.01; Cu(s) 0.60 0.16 -0.05; Cu(s) -0.75 2.40 0.12"}}, "run_times": ["a search for a fragment's poses with the learned potential PET-MAD (73 atoms): 768 s on 16 vCPUs (AMD EPYC).", "a search for a step's saddles with the learned potential PET-MAD (73 atoms): 767 s on 16 vCPUs (AMD EPYC).", "rev-vdW-DF2 search for a saddle and its ends in our DFT code, with the learned potential PET-MAD choosing the steps, 2 runs (73 atoms): 657 to 1,446 s each on 16 vCPUs (AMD EPYC, Intel Xeon).", "rev-vdW-DF2 relaxation of a slab in our DFT code (64 atoms): 33 s on 16 vCPUs (AMD EPYC).", "rev-vdW-DF2 single point on a slab in our DFT code, with a search for lower electronic states, 3 runs (64 to 73 atoms): 22 to 486 s each on 16 vCPUs (AMD EPYC).", "r²SCAN+rVV10 single point on a slab in our DFT code, with a search for lower electronic states, 2 runs (64 to 73 atoms): 210 to 294 s each on 16 vCPUs (AMD EPYC).", "optB88-vdW single point on a slab in our DFT code, with a search for lower electronic states, 2 runs (64 to 73 atoms): 66 to 73 s each on 16 vCPUs (AMD EPYC, Intel Xeon).", "RPBE single point on a slab in our DFT code, with a search for lower electronic states, 2 runs (64 to 73 atoms): 50 to 77 s each on 16 vCPUs (AMD EPYC, Intel Xeon).", "searches for saddles and their ends with a learned potential, and not DFT (73 atoms): 39 s on one shared H100.", "rev-vdW-DF2 force constants of an adsorbate by finite differences in our DFT code, 2 runs (73 atoms): 334 to 556 s each on 16 vCPUs (AMD EPYC)."]}